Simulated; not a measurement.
{"material": "amorphous Si₇₉B₂₁ oxynitride with 22% N", "family": "silicate glasses and oxynitrides", "design": {"base": "Si", "second": "B", "second_percent": 21, "third": null, "third_percent": 0, "fourth": null, "fourth_percent": 0, "nitrogen": 22}, "nominal_atomic_percent": {"B": 7.76, "N": 13.87, "O": 49.19, "Si": 29.18}, "method": "One cell of this glass, which learned potentials quenched from the melt and DFT then relaxed. One cell's values scatter about the glass's. Springs kept the hot anions from pairing. So fast a quench leaves more disorder than a real glass has, and the composition may really crystallise or unmix. VASP then calculated the cells in r²SCAN+rVV10 at one k-point, without spin. A cell counts as relaxed if no force is over 0.15 eV/Å. A learned potential proposes how the ions follow a strain or a field, and directions in which it slides are pinned. That can leave one cell's modulus a fifth too high. The moduli are Voigt's averages, an upper bound. Neighbours are counted within 1.32 times the cation's usual distance to its three nearest anions, and their means are over the cations. The mean bond length averages each kind of bond's median. The formation energy is from the elements' crystals and molecules, whose runs had their own cutoff and k-meshes, with no correction. The electrons' responses are plain r²SCAN's. The spectrum is of independent electrons on a finer mesh, with the empty bands raised by HSE06's shift. Tauc's line is fitted where α is 30,000 to 200,000 per cm, and no gap is given where it ends well below the cells' lowest transitions. The index is at 633 nm, from ε∞ in a finite field, with that spectrum's dispersion.", "check_against_measurements": {"summary": "Against measurements on dense films and bulk glasses of oxides and oxynitrides, this method's mean error, and its root-mean-square error in a change, were: density 1% low and 5% (45 cases); Young's modulus 18% low and 21% (29 cases); index 1% high and 3% (34 cases); dielectric constant κ 3% low and 37% (76 cases); Tauc gap 13% low and 23% (31 cases, and 1 with no value). Over amorphous materials of all sorts, they were 1% high and 2% for 50 bond lengths, and 1% high and 13% for 53 coordination numbers. No formation energy or thermal conductivity was compared.", "properties": {"density": {"bar": "met", "least_change_taken_as_resolved": "12%"}, "Young's modulus": {"bar": "missed, with an error in a change of 21% (23% among films), against a bar of 11% and 64% for predicting no change", "least_change_taken_as_resolved": "26%"}, "refractive index": {"bar": "missed, with an error in a change of 4.1% among films, against a bar of 3.5% and 19% for predicting no change", "least_change_taken_as_resolved": "7%"}, "dielectric constant κ": {"bar": "missed, with an error in a change of 37% (45% among films), against a bar of 15% and 90% for predicting no change", "least_change_taken_as_resolved": "45%"}, "Tauc gap": {"bar": "missed, with an error in a change of 23%, against a bar of 9% and 39% for predicting no change", "least_change_taken_as_resolved": "26%"}, "mean bond length": {"bar": "missed, with an error in a change of 2.7% among films, against a bar of 2% and 22% for predicting no change", "least_change_taken_as_resolved": "4%"}, "mean coordination number": {"bar": "missed, with an error in a change of 13% (15% among films), against a bar of 10% and 69% for predicting no change", "least_change_taken_as_resolved": "17%"}}}, "caution": "Some of these results are doubtful; see the notes after them.", "atoms_in_the_cell": {"B": 7, "N": 13, "O": 49, "Si": 29}, "density_g_per_cm3": 2.125, "youngs_modulus_gpa": 63.921, "mean_coordination": 3.778, "mean_bond_length_angstrom": 1.619, "formation_energy_ev_per_atom": -2.398, "bulk_modulus_gpa": 40.616, "shear_modulus_gpa": 25.822, "failures": [], "structure_from_the_learned_potential": {"cubic_cell_side_angstrom": 11.337, "positions_angstrom": {"B": [[8.193, 8.878, 5.54], [3.637, 5.807, 3.074], [10.174, 4.137, 9.973], [5.268, 10.95, 11.235], [11.041, 9.759, 11.123], [3.665, 10.802, 9.486], [3.507, 9.291, 3.009]], "N": [[6.626, 6.034, 8.6], [8.674, 4.335, 9.644], [4.798, 4.577, 7.129], [4.915, 0.114, 9.908], [9.014, 2.244, 7.131], [6.028, 9.743, 0.134], [4.316, 1.161, 3.685], [7.327, 1.434, 4.554], [7.047, 10.451, 2.977], [4.929, 9.226, 3.071], [9.157, 6.085, 0.454], [2.425, 0.884, 1.217], [5.018, 0.156, 1.179]], "O": [[0.406, 5.818, 1.622], [9.5, 0.127, 3.46], [5.574, 10.848, 5.345], [9.497, 3.215, 4.711], [4.818, 5.791, 2.789], [11.29, 5.284, 4.198], [8.841, 7.763, 5.977], [2.508, 0.121, 9.799], [7.662, 1.4, 1.783], [7.942, 10.663, 9.596], [6.773, 2.939, 8.266], [7.106, 3.68, 5.879], [8.79, 5.475, 7.071], [0.963, 10.034, 0.188], [10.187, 0.044, 8.257], [1.162, 2.236, 10.213], [10.215, 10.815, 10.819], [6.32, 2.192, 10.775], [2.372, 5.818, 3.408], [3.663, 2.342, 10.897], [4.442, 2.484, 8.598], [5.183, 2.68, 1.713], [10.635, 8.424, 11.034], [8.791, 10.102, 5.575], [7.628, 3.753, 0.966], [2.976, 9.533, 1.747], [4.676, 7.379, 10.058], [11.256, 9.69, 4.879], [6.274, 8.978, 8.834], [8.926, 1.708, 9.766], [4.624, 7.398, 7.455], [8.013, 8.329, 10.858], [4.366, 4.869, 9.761], [0.791, 10.45, 2.702], [6.567, 6.294, 5.893], [3.649, 9.561, 8.889], [2.623, 9.146, 4.079], [10.992, 3.986, 8.923], [6.939, 8.683, 5.055], [10.639, 0.69, 5.716], [0.494, 2.011, 7.614], [6.508, 5.735, 11.172], [9.799, 4.275, 2.378], [8.697, 5.671, 4.386], [10.65, 4.057, 11.236], [2.252, 3.906, 8.374], [0.561, 7.761, 3.323], [9.326, 6.881, 9.23], [5.21, 1.956, 6.193]], "Si": [[8.183, 6.287, 5.775], [5.515, 6.003, 9.946], [4.181, 1.349, 2.071], [3.864, 4.013, 8.474], [9.349, 7.48, 10.759], [1.802, 10.635, 1.449], [9.823, 4.592, 3.959], [4.932, 1.819, 10.016], [7.928, 0.559, 3.177], [5.614, 6.115, 7.169], [8.24, 2.557, 5.522], [8.326, 5.776, 8.576], [9.331, 0.11, 9.629], [5.884, 3.235, 6.875], [0.813, 6.194, 3.161], [10.446, 1.259, 7.193], [8.313, 2.72, 8.636], [10.391, 5.091, 1.13], [6.068, 9.776, 4.251], [0.97, 3.002, 8.794], [7.062, 9.439, 10.183], [7.903, 4.964, 11.328], [2.363, 1.368, 10.911], [6.64, 2.445, 1.048], [1.009, 9.256, 3.777], [4.767, 8.389, 8.769], [5.82, 10.117, 1.832], [10.065, 10.8, 4.846], [5.501, 1.087, 4.835]]}}, "structure_relaxed_by_dft": {"cubic_cell_side_angstrom": 11.32, "positions_angstrom": {"B": [[8.195, 8.847, 5.572], [3.387, 5.864, 2.338], [10.134, 4.128, 9.993], [5.266, 10.935, 11.232], [11.042, 9.732, 11.123], [3.663, 10.811, 9.462], [3.521, 9.271, 3.027]], "N": [[6.602, 6.03, 8.607], [8.638, 4.321, 9.674], [4.781, 4.568, 7.124], [4.906, 0.133, 9.918], [8.99, 2.234, 7.165], [6.011, 9.714, 0.136], [4.293, 1.124, 3.713], [7.318, 1.423, 4.564], [7.044, 10.429, 2.982], [4.941, 9.18, 3.082], [9.137, 6.08, 0.49], [2.432, 0.88, 1.234], [5.031, 0.153, 1.204]], "O": [[0.384, 5.829, 1.624], [9.497, 0.123, 3.465], [5.594, 10.805, 5.361], [9.497, 3.192, 4.753], [4.252, 5.924, 1.487], [0.026, 5.219, 4.205], [8.832, 7.74, 6.05], [2.506, 0.156, 9.781], [7.651, 1.398, 1.794], [7.924, 10.669, 9.622], [6.75, 2.934, 8.29], [7.085, 3.658, 5.899], [8.783, 5.425, 7.104], [0.991, 10.013, 0.179], [10.175, 0.039, 8.282], [1.142, 2.248, 10.229], [10.206, 10.789, 10.841], [6.303, 2.222, 10.786], [2.439, 5.825, 3.249], [3.651, 2.365, 10.899], [4.423, 2.491, 8.596], [5.165, 2.675, 1.756], [10.632, 8.401, 11.043], [8.783, 10.076, 5.582], [7.587, 3.774, 1.023], [2.998, 9.53, 1.763], [4.654, 7.404, 10.027], [11.254, 9.687, 4.898], [6.272, 8.984, 8.806], [8.927, 1.716, 9.799], [4.628, 7.4, 7.421], [8.011, 8.317, 10.835], [4.35, 4.877, 9.758], [0.782, 10.389, 2.687], [6.577, 6.252, 5.894], [3.65, 9.578, 8.844], [2.631, 9.143, 4.094], [10.96, 3.999, 8.944], [6.951, 8.638, 5.053], [10.602, 0.694, 5.737], [0.485, 2.014, 7.633], [6.513, 5.766, 11.168], [9.788, 4.26, 2.415], [8.751, 5.666, 4.428], [10.602, 4.029, 11.26], [2.232, 3.918, 8.388], [0.574, 7.72, 3.39], [9.321, 6.845, 9.244], [5.202, 1.927, 6.213]], "Si": [[8.198, 6.256, 5.815], [5.484, 6.019, 9.97], [4.173, 1.329, 2.099], [3.845, 4.023, 8.474], [9.344, 7.461, 10.766], [1.811, 10.611, 1.451], [9.852, 4.558, 3.996], [4.918, 1.839, 10.02], [7.923, 0.556, 3.186], [5.608, 6.099, 7.167], [8.225, 2.538, 5.552], [8.296, 5.756, 8.6], [9.323, 0.114, 9.658], [5.86, 3.216, 6.895], [0.838, 6.164, 3.158], [10.424, 1.257, 7.218], [8.289, 2.717, 8.667], [10.359, 5.076, 1.157], [6.08, 9.737, 4.257], [0.951, 3.015, 8.809], [7.052, 9.42, 10.168], [7.878, 4.967, 0.028], [2.352, 1.386, 10.914], [6.622, 2.45, 1.078], [1.016, 9.232, 3.799], [4.76, 8.397, 8.732], [5.818, 10.078, 1.834], [10.053, 10.784, 4.858], [5.488, 1.064, 4.852]]}}, "notes_on_the_results": {"known_limit": "Over the 6 cells of amorphous Si₇₉B₂₁ oxynitride with 22% N, 7 of the 47 B atoms have only two neighbours. The learned potential's fast quench often leaves such atoms, so boron's coordination here, and the properties that depend on it, needn't be a real glass's."}, "run_times": ["melt and quench on the learned potential PET-MAD-S 1.6 (with VASP's single points, to correct its pressure), 6 runs (98 to 103 atoms): 6,267 to 6,932 s each on 4 vCPUs (AMD EPYC).", "r²SCAN+rVV10 relaxation in VASP, 6 runs (98 to 103 atoms): 256 to 2,154 s each on 16 vCPUs (AMD EPYC).", "r²SCAN response to a field in VASP, 4 runs (100 to 103 atoms): 1,067 to 2,002 s each on 16 vCPUs (AMD EPYC).", "r²SCAN+rVV10 force constants in VASP, 4 runs (100 to 103 atoms): 436 to 606 s each on 16 vCPUs (AMD EPYC, Intel Xeon).", "r²SCAN+rVV10 elastic constants in VASP, 6 runs (98 to 103 atoms): 652 to 1,296 s each on 16 vCPUs (AMD EPYC, Intel Xeon).", "HSE06 levels in VASP, 4 runs (100 to 103 atoms): 126 to 162 s each on 16 vCPUs (AMD EPYC).", "r²SCAN optical spectrum in VASP, 4 runs (100 to 103 atoms): 464 to 563 s each on 16 vCPUs (AMD EPYC).", "r²SCAN response to a field in VASP (again, by damped steps, as the Born charges had missed their sum rule), 2 runs (100 to 103 atoms): 1,356 to 1,600 s each on 16 vCPUs (AMD EPYC, Intel Xeon)."]}